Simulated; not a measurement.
{"series": "Ions by the loss of L from AlClL (L neutral), in the gas", "what_changes": "the ligand L", "about": "These values are gathered from the members' own records, and the series may have further members that aren't given here. A pair of members is compared in the methods that have both. The methods disagree on it if two put it in opposite orders, each by more than any stated margin, and it's otherwise too close to tell if one is within that margin. Signs are counted likewise. A percentage is null where the mean size is within the margin. Agreement between methods doesn't show that they're right.", "quantities": [{"quantity": "the threshold at 0 K of dissociative ionisation, in eV", "methods_and_checks": ["A threshold is the least energy that an electron has to bring for the parts at rest, with no barrier or resonance calculated, and a negative one means that the step gives out energy. Single points in PySCF, in a triple-zeta basis with diffuse functions (quadruple zeta for CCSD(T)), on ωB97X-D3(BJ) structures, with a shared spin–orbit shift and, unless the value is vertical, zero-point energy. A member may never have been made. Each ion has the lowest form that any start reached. Other isomers weren't searched for, and may lie lower. The check that follows covers only the members that are marked as within it. On 16 measured thresholds of dissociative ionisation (of halomethanes, three hydrides and three carbonyls), ωB97M-V is off by a mean of 0.25 eV (2.1%), which passes the limit of 3% that was set beforehand, as do its trends."], "members": [{"member": "e⁻ + AlCl(PH3) → AlCl⁺ + PH3 + 2 e⁻ (L = PH3, phosphine)", "ωB97M-V": 9.37, "PBE0-D3(BJ)": 9.3, "r²SCAN-D4": 9.1, "B2GP-PLYP-D3(BJ)": 9.26, "CCSD(T)": 9.32}, {"member": "e⁻ + AlCl(AsH3) → AlCl⁺ + AsH3 + 2 e⁻ (L = AsH3, arsine)", "ωB97M-V": 9.35, "PBE0-D3(BJ)": 9.27, "r²SCAN-D4": 9.07, "B2GP-PLYP-D3(BJ)": 9.25, "CCSD(T)": 9.29}, {"member": "e⁻ + AlCl(NH3) → AlCl⁺ + NH3 + 2 e⁻ (L = NH3, ammine)", "ωB97M-V": 9.71, "PBE0-D3(BJ)": 9.64, "r²SCAN-D4": 9.48, "B2GP-PLYP-D3(BJ)": 9.56, "CCSD(T)": 9.68}, {"member": "e⁻ + AlCl(NMe3) → AlCl⁺ + NMe3 + 2 e⁻ (L = NMe3, trimethylamine)", "ωB97M-V": 9.88, "PBE0-D3(BJ)": 9.79, "r²SCAN-D4": 9.64, "B2GP-PLYP-D3(BJ)": 9.77, "CCSD(T)": 9.9}, {"member": "e⁻ + AlCl(OH2) → AlCl⁺ + H2O + 2 e⁻ (L = OH2, aqua)", "ωB97M-V": 9.6, "PBE0-D3(BJ)": 9.46, "r²SCAN-D4": 9.31, "B2GP-PLYP-D3(BJ)": 9.42, "CCSD(T)": 9.52}], "agreement": {"margin": 0.05, "all methods": {"on_each_member's_sign": {"agree": 5, "disagree": 0}, "on_each_pair's_order": {"agree": 9, "disagree": 0, "too_close_to_tell": 1}}, "PBE0-D3(BJ) against ωB97M-V": {"on_each_member's_sign": {"agree": 5, "disagree": 0}, "on_each_pair's_order": {"agree": 9, "disagree": 0, "too_close_to_tell": 1}, "mean_difference": -0.09, "mean_absolute_difference_as_percent_of_the_mean_size": 0.9, "mean_absolute_difference_in_changes_between_members_as_percent_of_their_mean_size": 11.4}, "r²SCAN-D4 against ωB97M-V": {"on_each_member's_sign": {"agree": 5, "disagree": 0}, "on_each_pair's_order": {"agree": 9, "disagree": 0, "too_close_to_tell": 1}, "mean_difference": -0.262, "mean_absolute_difference_as_percent_of_the_mean_size": 2.7, "mean_absolute_difference_in_changes_between_members_as_percent_of_their_mean_size": 11.4}, "B2GP-PLYP-D3(BJ) against ωB97M-V": {"on_each_member's_sign": {"agree": 5, "disagree": 0}, "on_each_pair's_order": {"agree": 9, "disagree": 0, "too_close_to_tell": 1}, "mean_difference": -0.13, "mean_absolute_difference_as_percent_of_the_mean_size": 1.4, "mean_absolute_difference_in_changes_between_members_as_percent_of_their_mean_size": 14.3}, "CCSD(T) against ωB97M-V": {"on_each_member's_sign": {"agree": 5, "disagree": 0}, "on_each_pair's_order": {"agree": 9, "disagree": 0, "too_close_to_tell": 1}, "mean_difference": -0.04, "mean_absolute_difference_as_percent_of_the_mean_size": 0.5, "mean_absolute_difference_in_changes_between_members_as_percent_of_their_mean_size": 16.4}}}, {"quantity": "the threshold at 0 K of dissociative attachment, with the electron on what remains, in eV", "methods_and_checks": ["A threshold is the least energy that an electron has to bring for the parts at rest, with no barrier or resonance calculated, and a negative one means that the step gives out energy. Single points in PySCF, in a triple-zeta basis with diffuse functions (quadruple zeta for CCSD(T)), on ωB97X-D3(BJ) structures, with a shared spin–orbit shift and, unless the value is vertical, zero-point energy. A member may never have been made. Each ion has the lowest form that any start reached. Other isomers weren't searched for, and may lie lower. Thresholds of attachment aren't checked against measurements."], "members": [{"member": "e⁻ + AlCl(PH3) → AlCl⁻ + PH3 (L = PH3, phosphine)", "ωB97M-V": 0.08, "PBE0-D3(BJ)": -0.1, "r²SCAN-D4": -0.19, "B2GP-PLYP-D3(BJ)": 0.03, "CCSD(T)": -0.07}, {"member": "e⁻ + AlCl(AsH3) → AlCl⁻ + AsH3 (L = AsH3, arsine)", "ωB97M-V": 0.06, "PBE0-D3(BJ)": -0.13, "r²SCAN-D4": -0.23, "B2GP-PLYP-D3(BJ)": 0.02, "CCSD(T)": -0.1}, {"member": "e⁻ + AlCl(NH3) → AlCl⁻ + NH3 (L = NH3, ammine)", "ωB97M-V": 0.41, "PBE0-D3(BJ)": 0.23, "r²SCAN-D4": 0.19, "B2GP-PLYP-D3(BJ)": 0.34, "CCSD(T)": 0.29}, {"member": "e⁻ + AlCl(NMe3) → AlCl⁻ + NMe3 (L = NMe3, trimethylamine)", "ωB97M-V": 0.58, "PBE0-D3(BJ)": 0.39, "r²SCAN-D4": 0.34, "B2GP-PLYP-D3(BJ)": 0.55, "CCSD(T)": 0.51}, {"member": "e⁻ + AlCl(OH2) → AlCl⁻ + H2O (L = OH2, aqua)", "ωB97M-V": 0.3, "PBE0-D3(BJ)": 0.06, "r²SCAN-D4": 0.01, "B2GP-PLYP-D3(BJ)": 0.19, "CCSD(T)": 0.13}], "agreement": {"margin": 0.05, "all methods": {"on_each_member's_sign": {"agree": 2, "disagree": 2, "too_close_to_tell": 1}, "on_each_pair's_order": {"agree": 9, "disagree": 0, "too_close_to_tell": 1}}, "PBE0-D3(BJ) against ωB97M-V": {"on_each_member's_sign": {"agree": 3, "disagree": 2}, "on_each_pair's_order": {"agree": 9, "disagree": 0, "too_close_to_tell": 1}, "mean_difference": -0.196, "mean_absolute_difference_as_percent_of_the_mean_size": 68.5, "mean_absolute_difference_in_changes_between_members_as_percent_of_their_mean_size": 9.5}, "r²SCAN-D4 against ωB97M-V": {"on_each_member's_sign": {"agree": 2, "disagree": 2, "too_close_to_tell": 1}, "on_each_pair's_order": {"agree": 9, "disagree": 0, "too_close_to_tell": 1}, "mean_difference": -0.262, "mean_absolute_difference_as_percent_of_the_mean_size": 91.6, "mean_absolute_difference_in_changes_between_members_as_percent_of_their_mean_size": 13.9}, "B2GP-PLYP-D3(BJ) against ωB97M-V": {"on_each_member's_sign": {"agree": 3, "disagree": 0, "too_close_to_tell": 2}, "on_each_pair's_order": {"agree": 9, "disagree": 0, "too_close_to_tell": 1}, "mean_difference": -0.06, "mean_absolute_difference_as_percent_of_the_mean_size": 21.0, "mean_absolute_difference_in_changes_between_members_as_percent_of_their_mean_size": 13.9}, "CCSD(T) against ωB97M-V": {"on_each_member's_sign": {"agree": 3, "disagree": 2}, "on_each_pair's_order": {"agree": 9, "disagree": 0, "too_close_to_tell": 1}, "mean_difference": -0.134, "mean_absolute_difference_as_percent_of_the_mean_size": 46.9, "mean_absolute_difference_in_changes_between_members_as_percent_of_their_mean_size": 17.5}}}]}